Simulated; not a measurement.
{"formula": "In2Ga4O9", "space_group": "P-3c1", "property": "elastic stiffness", "method": {"name": "r²SCAN, from the stresses under strains of about 1% with the atoms relaxed, at 0 K", "program": "dft", "known_error": "In our tests of r²SCAN on semiconductors and insulators without moments, the bulk modulus was typically 6% from the measured one (167 crystals), and the shear modulus 4%, mostly too high (57)."}, "notes": ["The constants are the independent ones, in Voigt's notation, with x along a and y in the plane of a and b.", "The first three moduli are a polycrystal's, as Hill's means of Reuss's and Voigt's bounds, and they give the sound speeds and the Debye temperature. The hydrostatic bulk modulus is a single crystal's, in the limit of zero pressure. The minimum conductivity is Cahill's estimate of what vibrations alone would carry in the same solid fully disordered, at high temperature, and isn't the crystal's.", "An elastically stable crystal can still have unstable vibrations.", "The remaining notes are on the crystal's structure and ground state.", "The gap in r²SCAN is typically 20 to 30% too narrow, by our tests."], "structure": {"cell": {"a": 5.158, "c": 13.838}, "sites": [["In", "4c", 0, 0, 0.1397], ["Ga", "4d", "1/3", "2/3", 0.019], ["Ga", "4d", "1/3", "2/3", 0.3108], ["O", "6f", 0.6785, 0, 0.25], ["O", "12g", 0.0295, 0.3876, 0.419]], "relaxed_in": "r²SCAN", "starting_structure": "a calculated one from the Alexandria database"}, "values": {"bulk_modulus_GPa": 211, "shear_modulus_GPa": 84.1, "young_modulus_GPa": 223, "poisson_ratio": 0.32, "elastically_stable": true, "elastic_constants_GPa": {"C11": 364, "C12": 178, "C13": 128, "C33": 316, "C44": 70.4, "C14": 18.4}, "density_g_per_cm3": 6.8, "hydrostatic_bulk_modulus_GPa": 209, "bulk_modulus_bounds_GPa": [209, 212], "shear_modulus_bounds_GPa": [80.9, 87.4], "universal_anisotropy_index": 0.42, "bulk_over_shear_modulus": 2.5, "young_moduli_along_x_y_z_GPa": [251, 251, 256], "linear_compressibilities_along_x_y_z_per_TPa": [1.36, 1.36, 2.06], "longitudinal_sound_speed_km_per_s": 6.89, "transverse_sound_speed_km_per_s": 3.52, "mean_sound_speed_km_per_s": 3.94, "debye_temperature_K": 534, "minimum_lattice_thermal_conductivity_W_per_m_K": 1.6}, "ground_state": {"method": "r²SCAN", "program": "dft", "energy_above_hull_meV_per_atom": 51, "magnetic_order": "none"}, "run_times": {"this_property": ["r²SCAN relaxation in a fixed cell for the elastic constants (30 atoms, 72 k-points, 4 steps): 1.8 min on 4 vCPUs (Intel Xeon Platinum 8259CL).", "r²SCAN relaxation in a fixed cell for the elastic constants, 3 runs (30 atoms, 72 k-points, 4 steps): 3 to 4 s each on one H100 GPU, summing to 11 s.", "Together these used 7.1 vCPU-minutes and 11 s of an H100."]}}